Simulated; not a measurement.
{"formula": "C6H6CdN4", "space_group": "P-1", "property": "refractive index and optical absorption", "method": {"name": "r²SCAN+rVV10 by independent particles, moved to HSE06's gap, without excitons, local fields, phonons or spin–orbit coupling", "program": "dft", "known_error": "In our tests on 54 crystals with direct gaps over 1.2 eV, it missed the refractive index measured below the gap by 3% on average, while Abbe numbers were about a quarter too high, and absorption near the edge was often only half the measured."}, "notes": ["Coordinates of k are in the reciprocal axes of the conventional cell.", "The remaining notes are on the crystal's structure and ground state.", "The gap in r²SCAN+rVV10 is typically 20 to 30% too narrow, by our tests."], "caution": "The crystal's structure or ground state is in some doubt; see the notes after the results.", "values": {"refractive_index_at_long_wavelengths": 1.64, "electronic_permittivity": 2.68, "refractive_index_at_589_nm": 1.66, "refractive_index_at_589_nm_by_polarisation": {"at 57° from c": 1.62, "at 51° from c": 1.65, "at 35° from b": 1.71}, "birefringence_at_long_wavelengths": 0.091, "birefringence_at_589_nm": 0.097, "abbe_number": 40, "onset_of_direct_absorption_at_1_per_μm_eV": 5.83, "onset_above_band_gap_eV": 0.18, "onset_of_direct_absorption_at_10_per_μm_eV": 5.97, "direct_absorption_at_589_nm_per_μm": 0, "efficiency_of_an_ideal_solar_cell_0.5_μm_thick_by_direct_absorption_percent": 0.0}, "structure": {"cell": {"a": 8.02, "b": 8.535, "c": 13.694, "alpha": 88.8, "beta": 77.57, "gamma": 63.37}, "sites": [["Cd", "1a", 0, 0, 0], ["Cd", "1h", 0.5, 0.5, 0.5], ["Cd", "2i", 0.2652, 0.1163, 0.2987], ["C", "2i", 0.0343, 0.6831, 0.6304], ["C", "2i", 0.1129, 0.0418, 0.7561], ["C", "2i", 0.1913, 0.1979, 0.8407], ["C", "2i", 0.1679, 0.1426, 0.5849], ["C", "2i", 0.2148, 0.2427, 0.7439], ["C", "2i", 0.2338, 0.5739, 0.9109], ["C", "2i", 0.2584, 0.0817, 0.1408], ["C", "2i", 0.2664, 0.5398, 0.1779], ["C", "2i", 0.3223, 0.8635, 0.3653], ["C", "2i", 0.4348, 0.2297, 0.3463], ["C", "2i", 0.4138, 0.4579, 0.8593], ["C", "2i", 0.4206, 0.6886, 0.9223], ["N", "2i", 0.1264, 0.0733, 0.8474], ["N", "2i", 0.1642, 0.1421, 0.6913], ["N", "2i", 0.188, 0.5804, 0.591], ["N", "2i", 0.2179, 0.0637, 0.0669], ["N", "2i", 0.2401, 0.7173, 0.9502], ["N", "2i", 0.3675, 0.7309, 0.4014], ["N", "2i", 0.4889, 0.3065, 0.389], ["N", "2i", 0.4698, 0.4668, 0.1327], ["H", "2i", 0.0718, 0.9463, 0.7335], ["H", "2i", 0.0563, 0.2664, 0.5691], ["H", "2i", 0.101, 0.5656, 0.9208], ["H", "2i", 0.1446, 0.0337, 0.5627], ["H", "2i", 0.217, 0.2449, 0.9056], ["H", "2i", 0.1907, 0.6669, 0.15], ["H", "2i", 0.2595, 0.3353, 0.7078], ["H", "2i", 0.2142, 0.4505, 0.1569], ["H", "2i", 0.2428, 0.5539, 0.2594], ["H", "2i", 0.3074, 0.1258, 0.5426], ["H", "2i", 0.4701, 0.3322, 0.8178], ["H", "2i", 0.4755, 0.7767, 0.9396]], "relaxed_in": "r²SCAN+rVV10", "starting_structure": "a measured one from the Crystallography Open Database"}, "ground_state": {"method": "r²SCAN+rVV10", "program": "dft", "energy_above_hull_meV_per_atom": 231, "magnetic_order": "none"}, "notes_on_the_results": {"notes": ["Every transition is moved up by 0.91 eV, which makes the least direct gap 5.66 eV, as in HSE06. That is also its band gap, to within 0.02 eV.", "The transition across r²SCAN+rVV10's least direct gap, at a point near k = (0.41, 0.25, 0.31), is weak: its Kane energy 2|p|²/m is 0.05 eV, as a mean over polarisations. The first transition at that point whose mean Kane energy is 1 eV or more lies 0.70 eV higher.", "Some polarisation reaches 1 per μm at 5.66 eV, and at 5.88 eV all of them do, a spread of 0.22 eV. The first polarisation lies at 33° from b and the last nearly perpendicular to the ab plane, 57° apart. In between, the strongest absorption falls back to 1.4 per μm, at 5.75 eV.", "Up to 13 eV, the mean ε₂, smoothed by 0.1 eV, has peaks of 1.7 at 6.4 eV and 3.5 at 8.5 eV.", "The onsets share the error of HSE06's gap. In our tests on crystals other than halides to which it gave 4 to 6 eV, HSE06 missed 14 measured band gaps by 0.4 eV on average, nearly always too narrow, and 28 edges of absorption by as much, either way.", "The remaining notes are on the crystal's structure and ground state.", "Its volume ends 7% smaller than in the measured structure from which it began."]}, "run_times": {"this_property": ["HSE06 single point with band energies (68 atoms, 12 k-points, bands at 8 k-points): 51 s on 32 vCPUs (AMD EPYC).", "r²SCAN+rVV10 single point with independent-particle optics (68 atoms, 24 k-points, 12-point k-mesh for the optics, 323 bands, k·p interpolation between the k-points): 57 s on 16 vCPUs (AMD EPYC).", "r²SCAN+rVV10 single point with independent-particle optics (68 atoms, 24 k-points, 1 k-point for the optics, 119 empty bands): 65 s on 16 vCPUs (Intel Xeon).", "Together these used 60 vCPU-minutes."]}}